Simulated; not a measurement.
{"formula": "TlIO3", "space_group": "R3m", "property": "electric field gradients and quadrupole couplings", "method": {"name": "r²SCAN", "program": "dft", "known_error": "In our tests on 74 crystals, 83 quadrupole couplings of various elements lay typically 10% from the measured ones, and within 25% four times in five, though small ones can be far off."}, "notes": ["The gradients are for atoms at rest. Vzz is the tensor's principal value of largest size. A coupling is the size of eQVzz/h, for the isotope's tabulated quadrupole moment Q (Stone, IAEA, INDC(NDS)-0833, 2021).", "Spin–orbit coupling is left out, which can move the gradients at and beside Tl and I. In our tests it moved some heavy elements' by next to nothing, and Bi's in Bi₂Se₃ by over half.", "We haven't compared a gradient at Tl with measurement, so the known error doesn't cover it.", "The remaining notes are on the crystal's structure and ground state.", "The gap in r²SCAN is typically 20 to 30% too narrow, by our tests.", "With spin–orbit coupling a gap in r²SCAN is usually too narrow, so it needn't be nearer the real one than the gap without."], "structure": {"cell": {"a": 6.311, "c": 8.069}, "sites": [["Tl", "3a", 0, 0, 0], ["I", "3a", 0, 0, 0.4894], ["O", "9b", 0.186, 0.814, 0.2609]], "relaxed_in": "r²SCAN", "starting_structure": "a calculated one from the Materials Project"}, "values": {"sites": {"Tl": {"Vzz_1e21_V_per_m2": -0.44, "asymmetry": 0.0}, "I": {"Vzz_1e21_V_per_m2": -53.2, "asymmetry": 0.0, "Vzz_axis": "along c", "isotope": "127I", "quadrupole_coupling_size_MHz": 885, "highest_NQR_line_MHz": 266}, "O": {"Vzz_1e21_V_per_m2": 13.8, "asymmetry": 0.04, "isotope": "17O", "quadrupole_coupling_size_MHz": 8.52, "highest_NQR_line_MHz": 2.56}}}, "ground_state": {"method": "r²SCAN", "program": "dft", "energy_above_hull_meV_per_atom": 0, "magnetic_order": "none"}, "notes_on_the_results": {"notes": ["By Löwdin's projections, I's p orbital along the axis of Vzz holds 1.16 electrons, and the two across it 0.84 each on average. These counts move charge from anions to cations, so they compare only between sites with like neighbours, and to about 0.03 electron. In our tests such counts followed large changes of a gradient, but not always those of about 10%."]}, "run_times": {"this_property": ["r²SCAN single point with electric field gradients (5 atoms, 500 k-points): 6 s on 4 vCPUs (AMD EPYC).", "r²SCAN single point (5 atoms, 500 k-points): 9 s on 4 vCPUs (AMD EPYC).", "Together these used 60 vCPU-seconds."]}}